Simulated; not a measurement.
{"material": "amorphous Si₅₅Al₃₀Zn₁₅ oxide", "family": "silicate glasses and oxynitrides", "design": {"base": "Si", "second": "Al", "second_percent": 30, "third": "Zn", "third_percent": 15, "fourth": null, "fourth_percent": 0, "nitrogen": 0}, "nominal_atomic_percent": {"Al": 11.11, "O": 62.96, "Si": 20.37, "Zn": 5.56}, "method": "One cell of this glass, which learned potentials quenched from the melt and DFT then relaxed. One cell's values scatter about the glass's. Springs kept the hot anions from pairing. So fast a quench leaves more disorder than a real glass has, and the composition may really crystallise or unmix. VASP then calculated the cells in r²SCAN+rVV10 at one k-point, without spin. A cell counts as relaxed if no force is over 0.15 eV/Å. A learned potential proposes how the ions follow a strain or a field, and directions in which it slides are pinned. That can leave one cell's modulus a fifth too high. The moduli are Voigt's averages, an upper bound. Neighbours are counted within 1.32 times the cation's usual distance to its three nearest anions, and their means are over the cations. The mean bond length averages each kind of bond's median. The formation energy is from the elements' crystals and molecules, whose runs had their own cutoff and k-meshes, with no correction. The electrons' responses are plain r²SCAN's. The spectrum is of independent electrons on a finer mesh, with the empty bands raised by HSE06's shift. Tauc's line is fitted where α is 30,000 to 200,000 per cm, and no gap is given where it ends well below the cells' lowest transitions. The index is at 633 nm, from ε∞ in a finite field, with that spectrum's dispersion.", "check_against_measurements": {"summary": "Against measurements on dense films and bulk glasses of oxides and oxynitrides, this method's mean error, and its root-mean-square error in a change, were: density 1% low and 5% (45 cases); Young's modulus 18% low and 21% (29 cases); index 1% high and 3% (34 cases); dielectric constant κ 3% low and 37% (76 cases); Tauc gap 13% low and 23% (31 cases, and 1 with no value). Over amorphous materials of all sorts, they were 1% high and 2% for 50 bond lengths, and 1% high and 13% for 53 coordination numbers. No formation energy or thermal conductivity was compared.", "properties": {"density": {"bar": "met", "least_change_taken_as_resolved": "12%"}, "Young's modulus": {"bar": "missed, with an error in a change of 21% (23% among films), against a bar of 11% and 64% for predicting no change", "least_change_taken_as_resolved": "26%"}, "refractive index": {"bar": "missed, with an error in a change of 4.1% among films, against a bar of 3.5% and 19% for predicting no change", "least_change_taken_as_resolved": "7%"}, "dielectric constant κ": {"bar": "missed, with an error in a change of 37% (45% among films), against a bar of 15% and 90% for predicting no change", "least_change_taken_as_resolved": "45%"}, "Tauc gap": {"bar": "missed, with an error in a change of 23%, against a bar of 9% and 39% for predicting no change", "least_change_taken_as_resolved": "26%"}, "mean bond length": {"bar": "missed, with an error in a change of 2.7% among films, against a bar of 2% and 22% for predicting no change", "least_change_taken_as_resolved": "4%"}, "mean coordination number": {"bar": "missed, with an error in a change of 13% (15% among films), against a bar of 10% and 69% for predicting no change", "least_change_taken_as_resolved": "17%"}}}, "atoms_in_the_cell": {"Al": 10, "O": 61, "Si": 20, "Zn": 6}, "density_g_per_cm3": 2.995, "youngs_modulus_gpa": 95.341, "mean_coordination": 4.167, "mean_bond_length_angstrom": 1.731, "formation_energy_ev_per_atom": -2.864, "static_dielectric_constant": 6.053, "refractive_index": 1.598, "tauc_gap_ev": 4.82, "bulk_modulus_gpa": 53.171, "shear_modulus_gpa": 39.687, "electronic_dielectric_constant": 2.52, "hse06_gap_between_levels_at_gamma_ev": 5.139, "failures": [], "structure_from_the_learned_potential": {"cubic_cell_side_angstrom": 10.74, "positions_angstrom": {"Al": [[5.285, 4.562, 0.404], [2.357, 10.039, 2.003], [2.856, 2.934, 8.383], [8.943, 8.024, 3.196], [3.303, 7.757, 3.552], [1.631, 5.746, 8.919], [2.04, 8.598, 7.404], [2.667, 5.906, 6.211], [7.831, 2.555, 4.093], [8.385, 1.717, 6.893]], "O": [[4.031, 9.337, 2.193], [8.4, 3.687, 5.364], [1.55, 9.242, 9.086], [1.703, 2.013, 9.409], [4.194, 1.058, 2.899], [9.535, 2.055, 3.627], [5.847, 9.876, 5.812], [6.006, 5.257, 9.589], [6.76, 2.395, 7.1], [7.775, 0.89, 5.078], [8.281, 0.191, 7.723], [4.474, 5.687, 6.253], [2.113, 9.244, 3.618], [1.197, 2.151, 4.44], [6.317, 5.269, 4.265], [8.107, 4.301, 0.018], [3.741, 8.931, 7.23], [10.351, 4.693, 6.734], [8.3, 9.449, 9.886], [2.351, 7.125, 4.973], [7.896, 6.952, 10.513], [1.024, 9.264, 6.154], [8.931, 6.455, 5.596], [1.955, 6.837, 10.187], [10.58, 7.976, 3.919], [6.385, 10.205, 3.29], [8.488, 8.378, 7.416], [5.437, 2.855, 0.569], [0.237, 4.725, 9.197], [4.884, 7.444, 4.163], [1.8, 6.834, 7.495], [10.387, 4.967, 4.082], [4.599, 2.954, 8.447], [9.37, 2.785, 8.207], [3.799, 2.465, 5.013], [10.711, 10.527, 4.131], [4.71, 0.587, 7.644], [2.068, 2.33, 6.92], [10.307, 7.863, 10.283], [6.143, 2.507, 3.722], [6.454, 1.319, 9.462], [7.792, 1.804, 0.956], [3.982, 3.867, 2.865], [3.598, 4.893, 0.471], [6.121, 5.483, 1.602], [10.1, 1.424, 6.197], [2.855, 4.686, 8.244], [6.202, 9.27, 8.309], [5.687, 0.2, 0.902], [2.099, 4.479, 5.369], [1.505, 8.953, 0.966], [8.045, 8.825, 4.753], [8.009, 3.892, 2.594], [1.995, 0.764, 1.094], [8.431, 5.319, 8.442], [2.663, 6.301, 2.596], [10.114, 2.988, 1.11], [1.591, 3.985, 1.874], [8.874, 8.731, 1.625], [8.196, 6.506, 2.956], [6.522, 7.119, 6.198]], "Si": [[5.521, 6.373, 5.154], [8.546, 3.219, 1.118], [5.112, 10.552, 2.352], [9.449, 4.918, 5.406], [0.765, 9.173, 4.582], [7.11, 5.353, 2.828], [10.53, 1.293, 4.647], [5.081, 9.789, 7.254], [7.81, 9.57, 8.357], [2.304, 2.896, 5.406], [7.004, 10.235, 4.772], [2.98, 4.808, 1.951], [4.573, 2.524, 3.574], [7.621, 5.532, 9.831], [9.753, 4.38, 8.22], [5.705, 1.794, 8.116], [8.018, 7.669, 6.07], [8.83, 8.257, 0.097], [6.319, 1.562, 0.299], [1.143, 8.176, 10.378]], "Zn": [[0.345, 1.922, 7.824], [4.906, 4.92, 8.019], [1.867, 0.139, 10.043], [0.03, 3.501, 2.919], [1.237, 2.545, 0.602], [1.019, 6.244, 3.861]]}}, "structure_relaxed_by_dft": {"cubic_cell_side_angstrom": 10.684, "positions_angstrom": {"Al": [[5.255, 4.522, 0.378], [2.376, 10.033, 2.019], [2.818, 2.942, 8.328], [8.901, 7.986, 3.208], [3.324, 7.749, 3.525], [1.61, 5.737, 8.885], [2.001, 8.569, 7.364], [2.635, 5.87, 6.206], [7.783, 2.546, 4.065], [8.328, 1.726, 6.84]], "O": [[4.025, 9.219, 2.198], [8.357, 3.657, 5.352], [1.54, 9.218, 9.039], [1.678, 2.013, 9.35], [4.164, 0.979, 2.89], [9.464, 2.042, 3.578], [5.817, 9.82, 5.791], [5.971, 5.242, 9.526], [6.701, 2.404, 7.046], [7.731, 0.898, 5.057], [8.222, 0.193, 7.658], [4.442, 5.66, 6.227], [2.121, 9.234, 3.62], [1.197, 2.12, 4.38], [6.27, 5.205, 4.258], [8.045, 4.268, 0.003], [3.704, 8.866, 7.185], [10.336, 4.631, 6.711], [8.246, 9.445, 9.87], [2.366, 7.107, 4.957], [7.852, 6.932, 10.468], [0.992, 9.261, 6.13], [8.931, 6.422, 5.601], [1.964, 6.818, 10.156], [10.545, 7.913, 3.898], [6.393, 10.111, 3.266], [8.458, 8.32, 7.44], [5.404, 2.817, 0.571], [0.235, 4.698, 9.195], [4.9, 7.429, 4.154], [1.727, 6.818, 7.457], [10.335, 4.937, 4.055], [4.558, 2.953, 8.431], [9.305, 2.756, 8.181], [3.792, 2.429, 4.977], [10.615, 10.456, 4.075], [4.657, 0.586, 7.604], [2.056, 2.315, 6.867], [10.255, 7.837, 10.254], [6.114, 2.456, 3.643], [6.423, 1.302, 9.396], [7.749, 1.765, 0.96], [3.929, 3.804, 2.815], [3.564, 4.839, 0.417], [6.052, 5.449, 1.597], [10.039, 1.424, 6.145], [2.811, 4.693, 8.135], [6.153, 9.215, 8.287], [5.649, 0.155, 0.88], [2.095, 4.462, 5.3], [1.511, 8.966, 0.966], [8.033, 8.779, 4.774], [7.964, 3.878, 2.573], [2.036, 0.814, 1.101], [8.398, 5.308, 8.382], [2.694, 6.286, 2.57], [10.059, 2.953, 1.075], [1.549, 4.02, 1.835], [8.821, 8.708, 1.65], [8.126, 6.484, 2.968], [6.514, 7.052, 6.199]], "Si": [[5.501, 6.337, 5.142], [8.494, 3.188, 1.103], [5.112, 10.433, 2.339], [9.421, 4.879, 5.392], [0.76, 9.13, 4.556], [7.053, 5.325, 2.817], [10.462, 1.28, 4.594], [5.037, 9.73, 7.224], [7.762, 9.534, 8.338], [2.294, 2.877, 5.351], [6.984, 10.174, 4.762], [2.964, 4.795, 1.911], [4.541, 2.472, 3.526], [7.584, 5.519, 9.771], [9.711, 4.345, 8.195], [5.654, 1.795, 8.067], [8.006, 7.619, 6.083], [8.78, 8.24, 0.121], [6.284, 1.522, 0.292], [1.147, 8.161, 10.336]], "Zn": [[0.336, 1.883, 7.767], [4.894, 4.9, 7.959], [1.898, 0.148, 10.01], [0.021, 3.49, 2.877], [1.23, 2.561, 0.574], [1.053, 6.188, 3.842]]}}, "run_times": ["melt and quench on the learned potential PET-MAD-S 1.6 (with VASP's single points, to correct its pressure), 6 runs (95 to 103 atoms): 5,088 to 7,141 s each on 4 vCPUs (AMD EPYC).", "r²SCAN+rVV10 relaxation in VASP, 6 runs (95 to 103 atoms): 635 to 1,843 s each on 16 vCPUs (AMD EPYC, Intel Xeon).", "r²SCAN response to a field in VASP, 4 runs (95 to 103 atoms): 1,319 to 2,230 s each on 16 vCPUs (AMD EPYC).", "r²SCAN+rVV10 force constants in VASP, 4 runs (95 to 103 atoms): 1,155 to 1,371 s each on 16 vCPUs (AMD EPYC).", "r²SCAN+rVV10 elastic constants in VASP, 6 runs (95 to 103 atoms): 1,579 to 2,311 s each on 16 vCPUs (AMD EPYC, Intel Xeon).", "HSE06 levels in VASP, 4 runs (95 to 103 atoms): 114 to 189 s each on 16 vCPUs (AMD EPYC, Intel Xeon).", "r²SCAN optical spectrum in VASP, 4 runs (95 to 103 atoms): 604 to 808 s each on 16 vCPUs (AMD EPYC).", "r²SCAN response to a field in VASP (again, by damped steps, as the Born charges had missed their sum rule) (102 atoms): 2,677 s on 16 vCPUs (AMD EPYC)."]}